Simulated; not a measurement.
{"material": "Fm-3m YP(100) on P6₃/mmc Ti₂AlC(0001)", "family": "joints between two conductors", "design": {"substrate": "Ti2AlC", "film": "YP", "fit": 1}, "method": "One abrupt interface between two stoichiometric slabs in vacuum, at 0 K, with the film strained to the substrate. Indices are on the axes of each space group's standard setting. Each crystal was relaxed beforehand in r²SCAN+rVV10 in VASP. The learned potential PET-MAD ranked its faces and endings, and with D3 chose the arrangement, and but for magnetic metals and some other magnets set the film's thinning and inner displacements and each slab's far face, which DFT holds as they are. r²SCAN+rVV10 in our DFT code (PAW, 480 eV, dipole correction) relaxed up to 6 Å on each side of the interface, and the same atoms of each slab alone, for up to three pairs of endings. The values are those of the pair with the highest work of separation less the cost of its two cuts, which is the potential's less what the bare slabs gain in DFT.", "check_against_measurements": {"summary": "The works were compared with published values for 30 pairs. The 6 pairs of solid elements, whose values rest on estimated surface energies, were 0.27 J/m² off (root mean square), but the 24 of a metal on a carbide, nitride or boride, mostly measured as liquid drops and then raised by 28% (the median by which the solid metals' calculated surface energies exceed their liquids' measured surface tensions), were 1.3 J/m² too high on average, and their differences hardly beat predicting none (1.15 against 1.26 J/m²). The work functions of 41 faces, nearly all of elements, were 0.31 eV off, and 0.11 eV too low on average. Works between other compounds, and the distance, are unchecked. About a fifth of the library was added after this comparison: most of its magnets, ordered alloys and semimetals, every crystal of over 24 atoms, and those with Pr, Nd or a noble gas.", "properties": {"work of separation": {"bar": "missed, with an error in a change of 1.18 J/m², against a bar of 0.45 and 1.44 for predicting no change", "least_change_taken_as_resolved": "1.45 J/m²"}, "contact potential": {"bar": "missed, with an error in a change of 0.41 eV, against a bar of 0.30 and 0.82 for predicting no change", "least_change_taken_as_resolved": "0.45 eV"}}}, "warnings": ["Nothing tests how far the two crystals would react in time, or whether this interface could be grown. Other faces, endings or oxygen contents can give very different values."], "caution": "Some of these results are doubtful; see the notes after them.", "substrate": {"formula": "Ti2AlC", "space_group": "P6_3/mmc", "lattice_lengths_A": [3.052, 3.052, 13.682], "face": "(0001)", "cells_in_the_ending": 1, "outer_planes_before_relaxing": "Ti, C at 1.1 Å, Ti at 2.3 Å", "on_the_relaxed_bare_face": "each element's outermost atom lies at a depth of 0.0 Å for Ti, 1.1 Å for C and 4.5 Å for Al", "bare_work_function_eV": 4.82}, "film": {"formula": "YP", "space_group": "Fm-3m", "lattice_lengths_A": [5.67, 5.67, 5.67], "face": "(100)", "cells_in_the_ending": 1, "outer_planes_before_relaxing": "YP, YP at 2.8 Å", "on_the_relaxed_bare_face": "each element's outermost atom lies at a depth of 0.0 Å for P and 0.1 Å for Y", "note": "The lattice lengths are the unstrained crystal's, and the bare levels the strained film's.", "bare_work_function_eV": 4.01}, "fit": "6 cells of YP(100) on 12 of Ti₂AlC(0001), with [01-3] along [11-20], in 96.8 Å² and 156 atoms; the film is strained by +3.7% and −3.2% in the plane and +0.2% along its normal", "values": {"work_of_separation_J_per_m2": 2.62, "shortest_distance_across_A": 2.56, "contact_potential_eV": -0.81}, "standard_errors": {"contact_potential_eV": 0.06}, "definitions": {"work_of_separation_J_per_m2": "The energy to part the interface into two relaxed slabs, with the film still strained.", "shortest_distance_across_A": "The shortest distance between an atom of the substrate and one of the film.", "contact_potential_eV": "The film's work function less the substrate's, on the bare faces that join.", "standard_errors": "Rough allowances for tied endings, a field in a slab, charge in r²SCAN's bands or a semimetal's gap on the k-mesh. They aren't statistical, and leave out the method's own error."}, "search": ["the learned potential PET-MAD, with D3's dispersion, relaxed 32 placings of 2 pairs of endings, and has a work of separation of 2.85 J/m² for this one", "Ti₂AlC ends, before relaxing and in one cell of its face, in Ti, C at 1.1 Å, Ti at 2.3 Å", "YP ends, before relaxing and in one cell of its face, in YP, YP at 2.8 Å"], "other_endings": ["in the same DFT with Ti₂AlC ending in Al, Ti at 2.3 Å, which ranks 1.43 J/m² behind: contact potential −0.26 eV and work of separation 1.22 J/m², with a bare work function of 4.28 eV for Ti₂AlC and P–Al nearest across (its joined cell's furthest atom, of P, moved 0.56 Å)"], "bonding": "shortest distance across 2.56 Å (P–Ti, the film's atom first); contacts within 1.17 times their covalent radii and 0.7 Å of both atoms' shortest: P–Ti 13.4 per nm² at 2.56–2.93 Å, Y–Ti 9.3 per nm² at 3.02–3.45 Å", "structure": {"cell_A": [[-9.156, 0.0, 0.0], [3.052, -10.572, 0.0], [0.0, 0.0, 38.4]], "symbols": "Al Ti C Ti Al Ti C Ti Al Ti C Ti Al Ti C Ti Al Ti C Ti Al Ti C Ti Al Ti C Ti Al Ti C Ti Al Ti C Ti Al Ti C Ti Al Ti C Ti Al Ti C Ti Al Ti C Ti Al Ti C Ti Al Ti C Ti Al Ti C Ti Al Ti C Ti Al Ti C Ti Al Ti C Ti Al Ti C Ti Al Ti C Ti Al Ti C Ti Al Ti C Ti Al Ti C Ti Y P Y P Y P Y P Y P Y P Y P Y P Y P Y P Y P Y P Y P Y P Y P Y P Y P Y P Y P Y P Y P Y P Y P Y P Y P Y P Y P Y P Y P Y P", "substrate_atoms": 96, "positions_from_the_learned_potential_A": [[-4.57, -6.17, 6.55], [-3.05, -7.05, 8.78], [-4.58, -7.93, 9.95], [-4.58, -6.17, 11.09], [-3.05, -7.05, 13.34], [-4.57, -6.2, 15.59], [-4.53, -7.96, 16.76], [-2.99, -7.04, 17.91], [-6.1, -3.53, 6.55], [-4.58, -4.41, 8.78], [-6.1, -5.29, 9.95], [-6.1, -3.52, 11.09], [-4.58, -4.41, 13.34], [-6.13, -3.54, 15.61], [-6.11, -5.31, 16.78], [-4.56, -4.47, 17.81], [-7.62, -0.88, 6.55], [-6.1, -1.76, 8.78], [-7.63, -2.64, 9.95], [-7.63, -0.88, 11.09], [-6.1, -1.76, 13.34], [-7.63, -0.9, 15.59], [-7.67, -2.66, 16.77], [-6.13, -1.8, 17.86], [-1.52, -6.17, 6.55], [0.0, -7.05, 8.78], [-1.52, -7.93, 9.95], [-1.52, -6.17, 11.09], [-0.0, -7.05, 13.34], [-1.5, -6.17, 15.59], [-1.49, -7.94, 16.75], [0.01, -7.01, 17.87], [-3.05, -3.53, 6.55], [-1.52, -4.41, 8.78], [-3.05, -5.29, 9.95], [-3.05, -3.52, 11.09], [-1.53, -4.41, 13.34], [-3.08, -3.52, 15.56], [-3.03, -5.3, 16.71], [-1.55, -4.33, 17.79], [-4.57, -0.88, 6.55], [-3.05, -1.76, 8.78], [-4.58, -2.64, 9.95], [-4.58, -0.88, 11.09], [-3.05, -1.76, 13.34], [-4.58, -0.88, 15.6], [-4.6, -2.66, 16.73], [-3.1, -1.77, 17.89], [-3.05, -8.81, 6.55], [-1.52, -9.69, 8.78], [-6.1, -0.0, 9.95], [-3.05, -8.81, 11.09], [-1.53, -9.69, 13.34], [-3.02, -8.83, 15.61], [-6.09, -0.02, 16.75], [-1.52, -9.69, 17.96], [1.53, -6.17, 6.55], [-6.1, -7.05, 8.78], [1.53, -7.93, 9.95], [1.53, -6.17, 11.09], [-6.1, -7.05, 13.34], [1.54, -6.17, 15.63], [1.56, -7.92, 16.77], [-5.99, -7.09, 17.89], [0.01, -3.53, 6.55], [-7.63, -4.41, 8.78], [0.0, -5.29, 9.95], [0.0, -3.52, 11.09], [-7.63, -4.41, 13.34], [0.01, -3.53, 15.58], [0.01, -5.26, 16.75], [-7.64, -4.4, 18.0], [-1.52, -0.88, 6.55], [0.0, -1.76, 8.78], [-1.52, -2.64, 9.95], [-1.52, -0.88, 11.09], [-0.0, -1.76, 13.34], [-1.56, -0.85, 15.58], [-1.57, -2.62, 16.66], [-0.11, -1.76, 17.83], [0.01, -8.81, 6.55], [1.53, -9.69, 8.78], [-3.05, -0.0, 9.95], [0.0, -8.81, 11.09], [1.53, -9.69, 13.34], [0.02, -8.81, 15.61], [-0.01, -10.56, 16.77], [1.55, -9.66, 17.87], [-6.1, -8.81, 6.55], [-4.58, -9.69, 8.78], [-9.15, -0.0, 9.95], [-6.1, -8.81, 11.09], [-4.58, -9.69, 13.34], [-6.09, -8.81, 15.59], [-0.01, -0.0, 16.73], [-4.57, -9.76, 17.89], [-4.84, -3.45, 31.72], [-7.64, -4.33, 31.85], [-7.64, -4.33, 29.0], [-4.85, -3.45, 28.97], [-4.84, -3.46, 26.16], [-7.64, -4.34, 26.16], [-7.64, -4.32, 23.33], [-4.81, -3.43, 23.32], [-4.9, -3.41, 20.62], [-7.65, -4.31, 20.55], [-3.31, -8.74, 31.72], [-6.11, -9.62, 31.85], [-6.11, -9.62, 29.0], [-3.32, -8.74, 28.97], [-3.31, -8.74, 26.16], [-6.11, -9.62, 26.16], [-6.11, -9.61, 23.36], [-3.33, -8.72, 23.34], [-3.41, -8.67, 20.65], [-6.11, -9.55, 20.04], [-6.88, -6.97, 31.72], [-0.52, -7.86, 31.85], [-0.51, -7.86, 29.0], [-6.88, -6.98, 28.97], [-6.87, -6.98, 26.16], [-0.52, -7.86, 26.16], [-0.55, -7.88, 23.33], [-6.9, -6.99, 23.36], [-7.08, -6.97, 20.68], [-0.65, -8.0, 20.16], [-1.28, -5.21, 31.72], [-4.08, -6.09, 31.85], [-4.07, -6.09, 29.0], [-1.28, -5.21, 28.97], [-1.28, -5.22, 26.16], [-4.08, -6.1, 26.16], [-4.11, -6.08, 23.37], [-1.32, -5.23, 23.33], [-1.23, -5.29, 20.62], [-4.31, -6.08, 19.93], [-8.4, -1.69, 31.72], [-2.04, -2.57, 31.85], [-2.04, -2.57, 29.0], [-8.41, -1.69, 28.97], [-8.4, -1.69, 26.16], [-2.04, -2.57, 26.16], [-2.01, -2.58, 23.35], [-8.38, -1.66, 23.34], [-8.23, -1.64, 20.64], [-1.81, -2.62, 19.95], [0.25, -10.5, 31.72], [-5.6, -0.81, 31.85], [-5.6, -0.81, 29.0], [0.24, -10.5, 28.97], [0.25, -10.5, 26.16], [-5.6, -0.81, 26.16], [-5.58, -0.79, 23.34], [0.26, -10.52, 23.34], [-2.71, -0.02, 20.65], [-5.47, -0.7, 20.1]], "relaxed_positions_A": [[-4.57, -6.17, 6.55], [-3.05, -7.05, 8.78], [-4.58, -7.93, 9.95], [-4.58, -6.17, 11.09], [-3.05, -7.05, 13.34], [-4.57, -6.2, 15.59], [-4.54, -7.96, 16.77], [-3.01, -7.05, 17.9], [-6.1, -3.53, 6.55], [-4.58, -4.41, 8.78], [-6.1, -5.29, 9.95], [-6.1, -3.52, 11.09], [-4.58, -4.41, 13.34], [-6.13, -3.54, 15.61], [-6.11, -5.31, 16.79], [-4.57, -4.48, 17.83], [-7.62, -0.88, 6.55], [-6.1, -1.76, 8.78], [-7.63, -2.64, 9.95], [-7.63, -0.88, 11.09], [-6.1, -1.76, 13.34], [-7.64, -0.9, 15.6], [-7.67, -2.66, 16.79], [-6.14, -1.79, 17.9], [-1.52, -6.17, 6.55], [0.0, -7.05, 8.78], [-1.52, -7.93, 9.95], [-1.52, -6.17, 11.09], [0.0, -7.05, 13.34], [-1.51, -6.17, 15.6], [-1.49, -7.93, 16.77], [0.01, -7.01, 17.91], [-3.05, -3.53, 6.55], [-1.52, -4.41, 8.78], [-3.05, -5.29, 9.95], [-3.05, -3.52, 11.09], [-1.53, -4.41, 13.34], [-3.09, -3.52, 15.57], [-3.04, -5.3, 16.72], [-1.57, -4.33, 17.81], [-4.57, -0.88, 6.55], [-3.05, -1.76, 8.78], [-4.58, -2.64, 9.95], [-4.58, -0.88, 11.09], [-3.05, -1.76, 13.34], [-4.59, -0.88, 15.62], [-4.6, -2.66, 16.76], [-3.08, -1.76, 17.88], [-3.05, -8.81, 6.55], [-1.52, -9.69, 8.78], [-6.1, -0.0, 9.95], [-3.05, -8.81, 11.09], [-1.53, -9.69, 13.34], [-3.03, -8.83, 15.61], [-6.1, -0.02, 16.77], [-1.54, -9.68, 17.97], [1.53, -6.17, 6.55], [-6.1, -7.05, 8.78], [1.53, -7.93, 9.95], [1.53, -6.17, 11.09], [-6.1, -7.05, 13.34], [1.54, -6.16, 15.63], [1.55, -7.92, 16.78], [-6.01, -7.09, 17.9], [0.01, -3.53, 6.55], [-7.63, -4.41, 8.78], [0.0, -5.29, 9.95], [0.0, -3.52, 11.09], [-7.63, -4.41, 13.34], [0.01, -3.53, 15.6], [-0.0, -5.26, 16.78], [-7.62, -4.42, 18.01], [-1.52, -0.88, 6.55], [0.0, -1.76, 8.78], [-1.52, -2.64, 9.95], [-1.52, -0.88, 11.09], [0.0, -1.76, 13.34], [-1.56, -0.86, 15.58], [-1.57, -2.62, 16.67], [-0.11, -1.75, 17.83], [0.01, -8.81, 6.55], [1.53, -9.69, 8.78], [-3.05, -0.0, 9.95], [0.0, -8.81, 11.09], [1.53, -9.69, 13.34], [0.01, -8.81, 15.62], [-0.02, -10.55, 16.77], [1.55, -9.67, 17.87], [-6.1, -8.81, 6.55], [-4.58, -9.69, 8.78], [-9.15, -0.0, 9.95], [-6.1, -8.81, 11.09], [-4.58, -9.69, 13.34], [-6.09, -8.81, 15.6], [-0.01, 0.0, 16.73], [-4.56, -9.75, 17.89], [-4.84, -3.43, 31.77], [-7.64, -4.31, 31.89], [-7.64, -4.32, 29.04], [-4.85, -3.43, 29.02], [-4.84, -3.44, 26.2], [-7.64, -4.32, 26.2], [-7.64, -4.31, 23.37], [-4.81, -3.42, 23.36], [-4.87, -3.4, 20.67], [-7.63, -4.28, 20.58], [-3.32, -8.72, 31.77], [-6.11, -9.6, 31.89], [-6.11, -9.6, 29.04], [-3.32, -8.72, 29.02], [-3.32, -8.72, 26.2], [-6.11, -9.6, 26.2], [-6.12, -9.6, 23.44], [-3.34, -8.71, 23.37], [-3.41, -8.65, 20.69], [-6.11, -9.5, 19.98], [-6.88, -6.96, 31.77], [-0.52, -7.84, 31.89], [-0.52, -7.84, 29.04], [-6.88, -6.96, 29.02], [-6.88, -6.96, 26.2], [-0.52, -7.84, 26.2], [-0.54, -7.87, 23.39], [-6.9, -6.97, 23.39], [-7.08, -6.93, 20.72], [-0.65, -7.98, 20.19], [-1.28, -5.2, 31.77], [-4.08, -6.08, 31.89], [-4.08, -6.08, 29.04], [-1.29, -5.2, 29.02], [-1.28, -5.2, 26.2], [-4.08, -6.08, 26.2], [-4.1, -6.07, 23.44], [-1.32, -5.23, 23.36], [-1.23, -5.28, 20.67], [-4.3, -6.08, 19.92], [-8.4, -1.67, 31.77], [-2.04, -2.55, 31.89], [-2.04, -2.55, 29.04], [-8.41, -1.67, 29.02], [-8.4, -1.68, 26.2], [-2.04, -2.56, 26.2], [-2.02, -2.57, 23.41], [-8.37, -1.65, 23.38], [-8.25, -1.63, 20.69], [-1.87, -2.62, 19.99], [0.24, -10.48, 31.77], [-5.6, -0.79, 31.89], [-5.6, -0.79, 29.04], [0.24, -10.48, 29.02], [0.25, -10.49, 26.2], [-5.6, -0.79, 26.2], [-5.58, -0.78, 23.4], [0.26, -10.51, 23.36], [-2.7, -0.0, 20.67], [-5.48, -0.69, 20.11]], "largest_force_eV_per_A": 0.018}, "notes_on_the_results": {"warnings": ["YP has few states at its Fermi level, which its faces, strain or doping can therefore move, and it's calculated without spin–orbit coupling. On this k-mesh its slab shows a gap of 0.12 eV, within which that level is unsure, and the standard errors allow half of it."]}, "run_times": ["structure search with the learned potential PET-MAD and D3 (156 atoms): 192 s on 16 vCPUs (AMD EPYC).", "r²SCAN+rVV10 relaxation of a slab in our DFT code, 5 runs (60 to 156 atoms): 20 to 261 s each on 16 vCPUs (AMD EPYC).", "r²SCAN+rVV10 single point of a slab in our DFT code, 4 runs (96 to 156 atoms): 195 to 783 s each on 60 vCPUs (Intel Xeon).", "r²SCAN+rVV10 single point of a slab in our DFT code (60 atoms): 72 s on 16 vCPUs (AMD EPYC)."]}